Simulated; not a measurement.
{"formula": "BaLaCuTiO6", "space_group": "Pmma", "property": "band gap", "method": {"name": "HSE06, without phonons or spin–orbit coupling", "program": "dft", "known_error": "In our tests on nine magnetic oxides of copper, HSE06's gap was always wider than the measured one, by 1.4 eV on average."}, "notes": ["Whether the gap is direct is judged in the zone of the magnetic cell, which is twice as large as the crystal's primitive cell and folds its bands.", "HSE06 can hold up moments and open a false gap in a compound of more than divalent copper that is really a metal.", "The remaining notes are on the crystal's structure and ground state.", "r²SCAN can choose the wrong magnetic order, or give one to a crystal that really has none."], "values": {"band_gap_eV": 1.72, "gap_type": "indirect", "least_direct_gap_eV": 1.87, "sizes_of_the_largest_moments_within_atomic_spheres_μB": {"Cu": 1.01}}, "structure": {"cell": {"a": 5.573, "b": 3.926, "c": 22.075}, "sites": [["Ba", "2e", 0.25, 0, 0.0643], ["Ba", "2e", 0.25, 0, 0.805], ["La", "2e", 0.25, 0, 0.3197], ["La", "2e", 0.25, 0, 0.5612], ["Cu", "2f", 0.25, 0.5, 0.4395], ["Cu", "2f", 0.25, 0.5, 0.6822], ["Ti", "2f", 0.25, 0.5, 0.1934], ["Ti", "2f", 0.25, 0.5, 0.9353], ["O", "2b", 0, 0.5, 0], ["O", "2d", 0, 0.5, 0.5], ["O", "2e", 0.25, 0, 0.1958], ["O", "2e", 0.25, 0, 0.4386], ["O", "2e", 0.25, 0, 0.6765], ["O", "2e", 0.25, 0, 0.9353], ["O", "4j", -0.0002, 0.5, 0.6211], ["O", "4j", 0.0006, 0.5, 0.871], ["O", "4j", 0.0147, 0.5, 0.2579]], "relaxed_in": "r²SCAN", "starting_structure": "a calculated one from the Materials Project"}, "ground_state": {"method": "r²SCAN", "program": "dft", "energy_above_hull_meV_per_atom": 25, "band_gap_eV": 0.43, "magnetic_order": "antiferromagnetic"}, "run_times": {"this_property": ["HSE06 single point with band energies (80 atoms, 9 k-points, bands at 3 k-points, spin-polarised): 3.3 min on 32 vCPUs (Intel Xeon)."]}}